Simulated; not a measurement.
{"formula": "Cu2O(AsO4)", "space_group": "Pc", "property": "refractive index and optical absorption", "method": {"name": "r²SCAN by independent particles, moved to HSE06's gap, without excitons, local fields, phonons or spin–orbit coupling", "program": "dft", "known_error": "We have no test on magnets, and in our tests on 54 other crystals with direct gaps over 1.2 eV, it missed the refractive index measured below the gap by 3% on average."}, "notes": ["HSE06 can hold up moments and open a false gap in a compound of more than divalent copper that is really a metal.", "The onsets share the error of HSE06's gap. In our tests on nine magnetic oxides of copper, HSE06's gap was always wider than the measured one, by 1.4 eV on average.", "Coordinates of k are in the reciprocal axes of the conventional cell.", "The remaining notes are on the crystal's structure and ground state.", "r²SCAN can choose the wrong magnetic order, or give one to a crystal that really has none."], "caution": "Some of these results are doubtful; see the notes after them.", "structure": {"cell": {"a": 5.791, "b": 8.441, "c": 9.88, "beta": 125.33}, "sites": [["Cu", "2a", 0, 0.1374, 0], ["Cu", "2a", 0.064, 0.2587, 0.3542], ["Cu", "2a", 0.5583, 0.247, 0.3574], ["Cu", "2a", 0.6396, 0.358, 0.7089], ["As", "2a", 0.0337, 0.4937, 0.0958], ["As", "2a", 0.5883, 0.0013, 0.6139], ["O", "2a", 0.1888, 0.1825, 0.2233], ["O", "2a", 0.2392, 0.0382, 0.5249], ["O", "2a", 0.382, 0.4782, 0.1844], ["O", "2a", 0.444, 0.3243, 0.4836], ["O", "2a", 0.6669, 0.0095, 0.9778], ["O", "2a", 0.6743, 0.1747, 0.2218], ["O", "2a", 0.797, 0.1442, 0.7584], ["O", "2a", 0.8416, 0.3527, 0.948], ["O", "2a", 0.9347, 0.3251, 0.4979], ["O", "2a", 0.9447, 0.4778, 0.2318]], "relaxed_in": "r²SCAN", "starting_structure": "a calculated one from the Materials Project"}, "values": {"refractive_index_at_long_wavelengths": 2.86, "electronic_permittivity": 8.19, "refractive_index_at_589_nm": 2.82, "refractive_index_at_589_nm_by_polarisation": {"along b": 2.38, "nearly perpendicular to the ab plane": 2.99, "at 5° from a": 3.12}, "birefringence_at_long_wavelengths": 0.476, "birefringence_at_589_nm": 0.744, "abbe_number": null, "onset_of_direct_absorption_at_1_per_μm_eV": 1.36, "onset_above_band_gap_eV": 0.08, "onset_of_direct_absorption_at_10_per_μm_eV": 1.38, "direct_absorption_at_589_nm_per_μm": 41, "efficiency_of_an_ideal_solar_cell_0.5_μm_thick_by_direct_absorption_percent": 31.2}, "ground_state": {"method": "r²SCAN", "program": "dft", "energy_above_hull_meV_per_atom": 36, "magnetic_order": "antiferromagnetic"}, "notes_on_the_results": {"notes": ["Every transition is moved up by 1.13 eV, which makes the least direct gap 1.36 eV, as in HSE06. The band gap in HSE06 is 1.29 eV, and without phonons nothing is absorbed between the two.", "The transition across r²SCAN's least direct gap, at a point near k = (0.02, 0.31, 0.15), is weak: its Kane energy 2|p|²/m is 0.01 eV, as a mean over polarisations. No transition at that point up to 3.0 eV higher has a mean Kane energy of 1 eV. But absorption is strong just above that gap, so the transition across the least direct gap doesn't describe the edge.", "Up to 8 eV, the mean ε₂, smoothed by 0.1 eV, has a peak of 11 at 2.0 eV.", "Light of 589 nm lies above the direct gap, so the index there is the real part of a complex one, which we haven't tested and which can change fast with the wavelength. The mean index doesn't rise from 656 nm to 486, where it is 3.51 and 2.06, so it has no Abbe number.", "Sunlight (AM1.5G) offers 36.1 mA/cm² above the band gap of 1.29 eV, of which a film 500 nm thick on a mirror, with no reflection at its front, absorbs 34.2 by direct transitions. With only the radiative loss of a perfect absorber with that gap, a film's efficiency would be 31.2%. That is as uncertain as the absorption near the edge.", "The shift exceeds the gap that it corrects, so the strength of the absorption near the edge is uncertain. Where that absorption is strong, the index is uncertain too, even at long wavelengths. In a magnet one shift for all transitions is crude, and those within an ion's own shell, which colour many such crystals, are missing. Local fields, which are strong in a molecule or a molecular ion, would lower the index most along its bonds, and can halve the birefringence.", "The remaining notes are on the crystal's structure and ground state.", "The crystal's relaxation began in space group P2_1/c with 32 atoms in the primitive cell, and didn't keep that symmetry.", "Without a U, the gap in r²SCAN of a compound with moments on an open d shell can be several times too narrow."]}, "run_times": {"this_property": ["HSE06 single point with band energies (32 atoms, 24 k-points, bands at 8 k-points, spin-polarised): 2.3 min on 32 vCPUs (AMD EPYC).", "r²SCAN single point with independent-particle optics (32 atoms, 240 k-points, 120-point k-mesh for the optics, 255 bands, k·p interpolation between the k-points, spin-polarised): 4.7 min on 16 vCPUs (AMD EPYC).", "r²SCAN single point with independent-particle optics (32 atoms, 240 k-points, 1 k-point for the optics, 37 empty bands, spin-polarised): 9.7 min on 16 vCPUs (AMD EPYC).", "Together these used 5.1 vCPU-hours."]}}